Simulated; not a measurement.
{"formula": "Pm7RhBr12", "space_group": "R-3", "property": "band gap", "method": {"name": "HSE06, without phonons or spin–orbit coupling", "program": "our DFT code", "known_error": "In our tests HSE06 and r²SCAN disagreed on which magnets are half-metals, as on Co₂MnSi and Co₂FeSi, and we have no test of one spin's gap against measurement."}, "notes": ["HSE06 exaggerates a metal's splitting of the spins, and can make a half-metal of one that really has no such gap, or no moments.", "The calculation keeps the crystal's symmetry, so it could miss a gap that needs orbitals or charges to order, or atoms to pair.", "The remaining notes are on the crystal's structure and ground state.", "Pm is calculated as trivalent, with its 4f electrons held in the core, so their moment and levels are left out. Its PAW file is pslibrary's, regenerated with an added f projector that was set by agreement with VASP.", "Going by its neighbours Nd and Sm, Pm is probably divalent in salts such as its diiodide, but is held trivalent here. This crystal's salt-forming anions can't take three electrons from each Pm, so it may really hold Pm²⁺, with another gap, volume and energy, or lie above a mixture that does.", "r²SCAN+rVV10 can give a metal moments that are too large, or that the real one lacks, and can choose the wrong order."], "structure": {"cell": {"a": 14.973, "c": 10.019}, "sites": [["Pm", "3a", 0, 0, 0], ["Pm", "18f", 0.0459, 0.1674, 0.342], ["Rh", "3b", 0, 0, 0.5], ["Br", "18f", 0.0234, 0.5895, 0.1632], ["Br", "18f", 0.0511, 0.1863, 0.8459]], "relaxed_in": "r²SCAN+rVV10", "starting_structure": "a calculated one from the Alexandria database"}, "values": {"band_gap_eV": 0.0, "gap_of_one_spin_eV": 0.58, "sizes_of_the_largest_moments_within_atomic_spheres_μB": {"Pm": 0.18}}, "ground_state": {"method": "r²SCAN+rVV10", "program": "our DFT code", "energy_above_hull_meV_per_atom": 22, "band_gap_eV": 0.0, "magnetic_order_without_4f_moments": "ferrimagnetic"}, "notes_on_the_results": {"notes": ["It is a half-metal in HSE06: the spin of the negative moments has a gap of 0.58 eV, with the Fermi level about 0.2 eV above the gap's lower edge.", "In r²SCAN+rVV10 it is a half-metal too."]}, "run_times": {"this_property": ["Our DFT code, HSE06 single point with band energies (20 atoms, 3×3×3 k-mesh, bands at 6 k-points, spin-polarised): 11 min on 32 vCPUs (Intel Xeon).", "Our DFT code, PBEsol+U single point (20 atoms, 4 k-points, spin-polarised): 21 s on 4 vCPUs (Intel Xeon).", "Our DFT code, HSE06 single point (20 atoms, 3×3×3 k-mesh, spin-polarised): 8.6 min on 32 vCPUs (Intel Xeon).", "Together these used 10 vCPU-hours."]}}